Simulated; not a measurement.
{"formula": "YAlTeO6", "space_group": "P-31c", "property": "point defect", "of": {"defect": "N on O's site"}, "method": {"name": "r²SCAN supercell at one k-point, searched from several starting structures in PBEsol, corrected for its size, and set against HSE06's band edges", "program": "VASP 6.6.1, with our DFT code for the band edges and the permittivity, and pydefect 0.10.1 for the correction", "known_error": "Twenty-four acceptors' levels were 0.26 eV from measured ones on average, and mostly too deep; formation energies were 0.5 eV off for Schottky and Frenkel pairs, nearly all in halides, and a like calculation of neutral oxygen vacancies was 0.8 eV off."}, "notes": ["Charges from +3 to −1 were calculated, in a supercell of 72 atoms whose images lie 9.8 Å apart. There, at one mean-value k-point, away from Γ, VASP relaxed 16 defect structures with PBEsol, and then, with r²SCAN, the best at each charge that the defect held. A relaxation stops, often at its first step in the second functional, once it is predicted to gain under 4 meV more in the first or 8 meV in the second, and that gain is counted. One that runs out of steps may have up to 50 meV left. The size correction (after Kumagai and Oba) uses a static permittivity of 11.0 to 12.0 by axis.", "N₂ and O₂ are taken as no richer than at 1000 K and 1 bar, and all else is at 0 K.", "The remaining notes are on the crystal's structure and ground state.", "The gap in r²SCAN is typically 20 to 30% too narrow, by our tests."], "caution": "Some of these results are doubtful; see the notes after them.", "structure": {"cell": {"a": 5.017, "c": 9.79}, "sites": [["Y", "2b", 0, 0, 0], ["Al", "2c", "1/3", "2/3", 0.25], ["Te", "2d", "2/3", "1/3", 0.25], ["O", "12i", 0.002, 0.3666, 0.1421]], "relaxed_in": "r²SCAN", "starting_structure": "a calculated one from the Alexandria database"}, "values": {"host_band_gap_eV": 5.64, "stable_charges": [3, 2, 0, -1], "further_charges_may_be_stable": true, "transition_levels": [{"charges": "+3/+2", "above_valence_band_eV": 0.74, "below_conduction_band_eV": 4.89}, {"charges": "+2/0", "above_valence_band_eV": 1.16, "below_conduction_band_eV": 4.47}, {"charges": "0/-1", "above_valence_band_eV": 3.05, "below_conduction_band_eV": 2.59}], "formation_energy_with_fermi_level_at_valence_band_top_eV": {"+3": 1.2, "+2": 1.95, "+1": 3.19, "0": 4.27, "-1": 7.32}, "formation_energy_with_fermi_level_in_mid_gap_eV": 4.27, "growth_for_these_energies": {"favours_the_defect": "most", "chemical_potentials_from_elements_at_0_K_eV": {"N": -1.03, "O": -1.58}, "in_equilibrium_with": ["N₂ gas at 1000 K and 1 bar", "solid Al₂O₃ from the Materials Project", "solid Y₃Al₅O₁₂ from the Materials Project", "solid Y₂Te₄O₁₁ from the Materials Project"]}, "unpaired_electrons": {"+3": 0, "+2": 1, "0": 1, "-1": 0}, "capture_of_a_carrier": {"charge_before": -1, "captures": "hole", "zero_phonon_line_eV": 3.05, "relaxation_energy_eV": 1.22, "mean_phonon_energy_meV": 61, "huang_rhys_factor": 20.0, "classical_barrier_to_nonradiative_capture_eV": 0.69, "emission_peak_if_radiative_eV": 1.84, "emission_width_at_300_K_eV": 0.7}}, "ground_state": {"method": "r²SCAN", "program": "our DFT code", "energy_above_hull_meV_per_atom": 0, "magnetic_order": "none"}, "notes_on_the_results": {"notes": ["Aligned by the mean electrostatic potential, HSE06's valence-band top lies 0.85 eV below r²SCAN's, and its conduction-band bottom 0.34 eV above r²SCAN's, whose gap is 4.44 eV with the supercell's settings. These values leave out spin–orbit coupling, which hardly changes the ground state's gap. Unless it is said below, a deep level stays put while those edges move, so its depth changes by that edge's shift.", "The level (+2/0) takes more than one electron at once, but there the charge +1 lies 0.08 eV higher, so near that a negative U isn't shown.", "At a charge of −1, it has 1 Te at 1.89 Å, 1 Al at 1.90 Å and 1 Y at 2.22 Å, where O had 1 Al at 1.91 Å, 1 Te at 1.92 Å and 1 Y at 2.30 Å. At a charge of 0, with one unpaired electron and 79% of the atoms' spin on one N, it has 1 Al at 1.96 Å, 1 Te at 1.98 Å and 1 Y at 2.36 Å, where O had 1 Al at 1.91 Å, 1 Te at 1.92 Å and 1 Y at 2.30 Å. At a charge of +2, with one unpaired electron and 65% of the atoms' spin on one N, it has 1 O at 1.38 Å and 1 Y at 2.45 Å, where O had 1 Al at 1.91 Å, 1 Te at 1.92 Å and 1 Y at 2.30 Å (of which 1 Al is now 2.14 Å away and 1 Te is now 2.21 Å away), and lies 0.8 Å off the site, and one O atom has moved 0.8 Å towards the defect's site. At a charge of +3, it has 2 O at 1.41 to 1.55 Å, where O had 1 Al at 1.91 Å, 1 Te at 1.92 Å and 1 Y at 2.30 Å (of which 1 Y is now 2.65 Å away, 1 Al is now 2.52 Å away and 1 Te is now 2.18 Å away), and lies 1.3 Å off the site.", "At a charge of −1 the defect can capture a hole from the valence-band top, which frees 3.05 eV. The atoms then move, by 2.5 amu^½ Å in mass-weighted distance, and give 1.22 eV to phonons, so the emission peaks at 1.84 eV. Of that relaxation, 0.42 eV is the correction for the cell's size, mostly for the ions' polarisation beyond it. The motion and its forces are only those within the cell. By the forces that set off that motion, the phonons' mean energy is 61 meV, and so the Huang–Rhys factor is 20. That makes the band 0.64 eV wide at half its height in the cold, and 0.70 eV at 300 K. The two states' parabolas cross 0.69 eV up, which is the classical barrier to capture without light. Any error in HSE06's gap passes into these energies. Stiff modes rule the phonons' mean energy, so the Huang–Rhys factor is a lower bound. The hole is taken from its band's edge, though by this method it first traps itself in this crystal, by 0.84 eV, which would lower the zero-phonon line by as much. In our tests in GaN, this method's emission peaks were 0.15 to 0.9 eV too low.", "The size correction reaches 1.6 eV, so the energy at a charge of +3 is less sure. The level (+3/+2) lies inside r²SCAN's own valence band, and would leave the gap if it moved with that edge to HSE06's. By this method, the last hole at a charge of +3 is bound hardly more deeply, if at all, than one that traps itself in the perfect crystal, which gains 0.84 eV with its self-interaction avoided. So it may belong or pass to the host, and that charge may not be stable. Only the nearest neighbours are listed, so longer bonds may be left out. HSE06 often makes so wide a gap too narrow, by a few tenths of an eV or, in the widest, by over 2 eV, so levels may lie further from one edge or both than is given, and one just inside the true gap may be missed. The edges' error also passes into the formation energies of charged states, and of those with a shallow or localised carrier."]}, "run_times": {"this_property": ["Our DFT code, r²SCAN single point (18 atoms, 48 k-points): 6 s on 4 vCPUs (Intel Xeon 6975P-C).", "Our DFT code, HSE06 single point with band energies (18 atoms, 32 k-points, bands at 1 k-point): 27 s on 16 vCPUs (AMD EPYC).", "Our DFT code, r²SCAN single point with band energies (18 atoms, 108 k-points, bands at 4 k-points): 12 s on 4 vCPUs (Intel Xeon 6975P-C).", "Our DFT code, r²SCAN DFPT Γ-point phonons, permittivity and Born charges with their ground state (18 atoms, 48 k-points, further k-points of its own for the field's response): 51 s on 4 vCPUs (AMD EPYC 9R45).", "pydefect, finite-size charge corrections, 18 runs: 2 to 3 s each on 4 vCPUs, summing to 40 s.", "Its runs, timed or not, include those on the perfect crystal, and any on an element, but not those behind its hull of competing phases."]}}